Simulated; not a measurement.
{"formula": "KCuF3", "space_group": "I4/mcm", "property": "relaxed structure and ground state", "method": {"name": "r²SCAN", "program": "dft", "in_general": "The crystal is relaxed with density functional theory in a plane-wave PAW code, using r²SCAN, a meta-GGA functional, with spin. DFT starts from a learned potential's guess (PET-MAD or PET-OMat) where that lies near the starting structure, and from the starting structure too where the guess goes far. A few collinear magnetic orders are tried wherever a moment survives, and the relaxation keeps the starting symmetry unless such an order lowers it. All this is at 0 K, for perfectly ordered crystals, without zero-point energy, spin–orbit coupling, a Hubbard U or long-range dispersion forces."}, "structure": {"cell": {"a": 5.828, "c": 7.812}, "sites": [["K", "4a", 0, 0, 0.25], ["Cu", "4d", 0, 0.5, 0], ["F", "4b", 0, 0.5, 0.25], ["F", "8h", 0.2287, 0.7287, 0]], "relaxed_in": "r²SCAN", "starting_structure": "a measured one from the Crystallography Open Database", "before_relaxation": {"space_group": "I4/mcm", "cell": {"a": 5.86, "c": 7.853}, "sites": [["K", "4a", 0, 0, 0.25], ["Cu", "4d", 0, 0.5, 0], ["F", "4b", 0, 0.5, 0.25], ["F", "8h", 0.223, 0.723, 0]]}}, "values": {"volume_Å3_per_atom": 13.27, "density_g_per_cm3": 4.0, "formation_energy_eV_per_atom": -2.391, "cohesive_energy_eV_per_atom": 3.87, "band_gap_eV": 1.26, "least_direct_gap_eV": 1.35, "magnetic_order": "antiferromagnetic", "net_spin_moment_μB_per_formula_unit": 0.0, "largest_atomic_spin_moment_μB": 0.73}, "measured": ["Measured at an unlisted temperature: a = 5.860 Å and c = 7.853 Å (Physics and Chemistry of Minerals 23, 141, 1996; COD 9006349). The relaxed volume is 1.6% smaller. In the measured cell, the relaxed fractional coordinates put every atom within 0.05 Å of its measured place."], "notes_on_the_results": {"notes": ["Relaxed KCuF₃: space group I4/mcm, 10 atoms in the primitive cell, 13.27 Å³ per atom, 4.00 g/cm³", "Neighbours: K has 12 F (8 at 2.84 and 4 at 2.91 Å) [KF₁₂ cuboctahedron]. Cu has 6 F (2 at 1.88, 2 at 1.95 and 2 at 2.24 Å) [CuF₆ octahedron, uneven bonds]. F1 has 2 Cu at 1.95 Å (180° apart) and 4 K at 2.91 Å. F2 has 2 Cu at 1.88 and 2.24 Å (180° apart) and 4 K at 2.84 Å. The shortest K–Cu distance is 3.51 Å, K–K 3.91 Å and Cu–Cu 3.91 Å.", "Formation energy: −2.391 eV per atom, from bcc K (space group Im-3m), fcc Cu (space group Fm-3m) and F₂ molecules.", "Magnetism: antiferromagnetic, with no net moment. Spins are opposed in all of the Cu–Cu pairs at 3.91 Å and in none at 4.12 Å. The spins form alternating (001) layers, 3.9 Å apart. The pairs that F bridges at over 140° are Cu–F–Cu at 3.91 Å (180°), all opposed; and Cu–F–Cu at 4.12 Å (180°), all parallel. The moments within atomic spheres, whose radii are about 0.4 of each atom's shortest bond and so grow with it, are Cu ±0.73, F2 ±0.06 μB.", "This is the lowest state found from eight collinear starts. On the structure relaxed from parallel spins, rougher runs with fewer k-points give the states these energies in meV per Cu, by the share of Cu–Cu pairs that are opposed: this order (all at 3.95 Å and none at 4.09 Å), −48; all at 3.95 Å and half at 4.09 Å, −32; half at 3.95 Å and half at 4.09 Å, −17.8; all at 3.95 Å and all at 4.09 Å, −17.5; parallel, 0. With each relaxed and with the full k-points, this state lies 52 meV per Cu below parallel spins. The list leaves out further states, from −1.0 up.", "Band gap (r²SCAN): 1.26 eV, indirect. The least direct gap is 1.35 eV. That is in the zone of the magnetic cell, which is twice as large as the crystal's primitive cell and folds its bands."]}, "run_times": {"this_calculation": ["r²SCAN single point, 12 runs: from 6 s (10 atoms, 108 k-points, spin-polarised, light settings) to 17 s (10 atoms, 8×8×8 k-mesh, spin-polarised) on 4 vCPUs, summing to 2.1 min.", "r²SCAN single point, 2 runs (20 atoms, spin-polarised): 11 s (64 k-points, light settings) and 12 s (150 k-points) on 16 vCPUs (AMD EPYC).", "r²SCAN relaxation, 2 runs (spin-polarised): 8 s (20 atoms, 36 k-points, 6 steps) and 12 s (10 atoms, 7×7×7 k-mesh, 8 steps) on 16 vCPUs (AMD EPYC).", "r²SCAN single point with band energies, 2 runs (20 atoms, 150 k-points, spin-polarised): 13 s (bands at 27 k-points) and 16 s (bands at 45 k-points) on 16 vCPUs (AMD EPYC).", "Together these used 28 vCPU-minutes."]}}